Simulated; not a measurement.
{"formula": "Na3CoGa3O8", "space_group": "R-3m", "property": "magnetocrystalline anisotropy and orbital moments", "method": {"name": "r²SCAN with spin–orbit coupling, by second variation with a local stand-in for r²SCAN's exchange–correlation kernel in the spins' response", "program": "dft", "known_error": "Our tests hardly cover such a crystal, and so don't give its error."}, "notes": ["These values belong to the calculated collinear order, which may well not be the real one, and another order would have others.", "Orbital moments are means over a site's atoms, within atomic spheres, in second variation, and positive where parallel to the atom's spin.", "The finest k-mesh has 784 points, with 96 empty bands and a smearing of 0.05 eV.", "The anisotropy is for 0 K, and includes the dipolar energy. We haven't tested the orbital moments against measurements.", "The remaining notes are on the crystal's structure and ground state.", "In our tests on oxides, the gap in r²SCAN with a U missed measured ones by 0.5 eV on average, and was about as often too wide as too narrow.", "r²SCAN+U can choose the wrong magnetic order, or give one to a crystal that really has none."], "caution": "Some of these results are doubtful; see the notes after them.", "values": {"anisotropy_constant_MJ_per_m3": 0.076, "anisotropy_energy_meV_per_magnetic_atom": 0.076, "easy_axis": "c", "direction_is_clear_of_the_known_error": null, "spin_magnetisation_T": 0.07, "orbital_moments_μB": {"spins along c": {"Co": 0.013}, "spins along a": {"Co": 0.052}}}, "structure": {"cell": {"a": 5.863, "c": 16.106}, "sites": [["Na", "9d", 0.5, 0, 0.5], ["Co", "3a", 0, 0, 0], ["Ga", "9e", 0.5, 0, 0], ["O", "6c", 0, 0, 0.2684], ["O", "18h", 0.1592, 0.8408, 0.0625]], "relaxed_in": "r²SCAN+U (U = 2.3 eV on Co)", "starting_structure": "a calculated one from the Alexandria database"}, "ground_state": {"method": "r²SCAN+U", "program": "dft", "energy_above_hull_meV_per_atom": 17, "magnetic_order": "ferromagnetic", "kind_of_order_is_decided_in_this_method": false}, "notes_on_the_results": {"notes": ["These values may be far off, even in sign, since it is an insulator whose Co has 3 of one spin's d orbitals, and 2 of the other's, over 80% full.", "Spin–orbit coupling is added to the collinear state by second variation. In r²SCAN the spin moments within atomic spheres are Co 0.91 μB. This calculation leaves out the U, so its moments and gap differ from the ground state's. Without spin–orbit coupling, and on a rough k-mesh, the gap is about 0.9 eV.", "The easy axis comes out as c. Spins at right angles to it, along a, cost 0.076 meV per magnetic atom more, so K = 0.076 MJ/m³. In our tests on insulators semilocal functionals have missed by as much as this K, so which direction is easiest is in some doubt.", "In meV per magnetic atom, the energy along a less that along c is made of +0.076 from spin–orbit coupling in second variation and +0.000 from the dipolar fields of every atom's moment, an anion's too (without a sample's shape). Half the change in each element's spin–orbit energy is Na +0.000, Co +0.048, Ga −0.003, O +0.019. That splits what two elements cause together equally between them, and would add up to the first part if second order were exact.", "The anisotropy field 2|K|/M would be 2.63 T and the hardness 4.25, but no field, magnetic hardness or energy product is given as a value where μ₀M is under 0.2 T.", "The DFT code's own check of how the spins respond is poor here, so second variation may be far off a self-consistent result.", "The remaining notes are on the crystal's structure and ground state.", "The magnetic order is undecided, since the lowest states are too close to rank with confidence.", "The gap depends on the order: in r²SCAN+U and on the same k-points, another state, with opposed spins and no net moment, has a gap that is 0.18 eV wider."]}, "run_times": {"this_property": ["r²SCAN single point with force-theorem magnetic anisotropy, 2 runs (15 atoms, spin-polarised): 77 s (4×4×4 k-mesh) and 89 s (98 k-points) on 4 vCPUs (Intel Xeon).", "r²SCAN single point with force-theorem magnetic anisotropy (15 atoms, 98 k-points, 784-point k-mesh for the non-self-consistent bands, spin-polarised): 50 s on 16 vCPUs (Intel Xeon).", "pymatgen, Ewald sums of magnetic dipoles: 1 s on 4 vCPUs (Intel Xeon).", "Together these used 24 vCPU-minutes."]}}